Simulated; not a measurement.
{"material": "amorphous SiO₂/largely crystalline HfO₂ with an oxide layer of 75% Al and 25% Ho", "family": "dipole layers between amorphous silica and largely crystalline hafnia", "design": {"dopant": "Al", "codopant": "Ho", "share": 25}, "added_cations_1e14_per_cm2": {"Al": 5.44, "Ho": 1.81}, "method": "Learned potentials made this structure. NEP89 quenched the two films, and PET-MAD relaxed them, and then, with every mass set to 25 u, melted the middle of the stack at 5000 K, held it at 3200 K for 4.5 ps, cooled it to 1400 K in 9 ps and then to 100 K, and relaxed it. r²SCAN in our DFT code at 500 eV (PAW, Γ point, dipole correction) then relaxed it for up to 12 steps, towards 0.12 eV/Å. Atoms tagged 0 stayed where the potentials put them, and those tagged 2 moved as one body. The undoped stacks' and crystalline oxides' values were calculated beforehand in our DFT code, with the same PAW files. A threshold shift is the vacuum step of a blank, which is the same stack with a layer of HfO₂, less this stack's. The learned potential is poor for open 4f shells, so it melted Y in place of Ho, and only the DFT relaxation tells the two apart. There Ho is trivalent, with its 4f electrons held in the core, so their levels are left out of the gap.", "check_against_measurements": "This method missed its check: for six elements, differences between mean shifts were 0.32 V off, where 0.25 was allowed and predicting no change gives 0.44. That supports a large change's direction, and not its size. The other quantities are unchecked. Measured with Al alone, in other stacks: +40 mV for each 10¹⁴/cm² (Suarez-Segovia et al., IEEE Electron Device Letters), and +0.12 V for 0.56 nm of its oxide (Zheng et al., IEEE Transactions on Electron Devices, 2022). No measured shift was compared for Ho.", "limits": "There is no silicon channel, gate metal or fixed charge, and the layer was put at the interface by hand. The potentials have no explicit long-range electrostatics. PET-MAD's energies favour large dipoles more than r²SCAN's do, so it probably exaggerates differences between layers. The slab's free faces can set its gap. The melt's height is fixed by an assumed volume for each oxide, which the added thickness mostly repeats.", "note": "This is one small glass. Its step scatters from glass to glass by 0.6 to 1.2 V, depending on the layer, so only the mean of many is a prediction. A state's shares are as our DFT code divides it among the atoms, and another division would give other shares.", "caution": "Some of these results are doubtful; see the notes after them.", "zero_of_the_shifts": "The blank only adds HfO₂ to HfO₂, which should shift nothing, yet its vacuum step lies 0.26 ± 0.05 V from that of the stack with no layer, for an unknown cause. So the zero of these shifts is unsure by about that much, and those from the blank were mostly more negative than the measured ones.", "threshold_shift_of_all_cells_V": {"mean": 0.084, "standard_error": 0.072, "cells": 127, "mean_from_the_stack_with_no_layer": 0.348}, "r2SCAN": {"vacuum_step_hafnia_less_silica_eV": -2.368, "slab_gap_eV": 3.713, "highest_filled_state_shares": {"Si": 0.04, "O": 0.95, "Hf": 0.0, "Al": 0.0, "Ho": 0.01}, "lowest_empty_state_shares": {"Si": 0.0, "O": 0.39, "Hf": 0.6, "Al": 0.0, "Ho": 0.0}, "threshold_shift_V": 0.888, "largest_force_left_eV_per_angstrom": 0.096, "dopants": {"Al": {"effective_coordination_number": 3.81, "oxygen_bond_angstrom": 1.774, "share_of_its_oxygens_on_Si": 0.47, "share_of_its_oxygens_on_Hf": 0.42}, "Ho": {"effective_coordination_number": 5.13, "oxygen_bond_angstrom": 2.256, "share_of_its_oxygens_on_Si": 0.45, "share_of_its_oxygens_on_Hf": 0.45}}, "Si_O_Si_bridges": 42, "oxygens_on_one_Si": 12, "O_O_bonds": 0}, "structure_from_the_learned_potentials": {"cell_angstrom": [10.5, 10.5, 29.0], "elements": "Si O Si O O O O O O Si O O Si O O O Si O O O Si O O O Si O O O O O Si O Si Si Si Si Si Si O O O O O Si Si O O O Si O O Si O Si Si O O Si O Si O O O O Si O O O O O Si O O Hf O O O O O O O O Hf Hf O Hf O O Hf O O O O O O O O O Hf Hf Hf Hf Hf Hf Hf O Hf O O O O O Hf Hf Hf Hf O O O Hf O O O Hf O O O Hf O O O O O Hf Hf O O O O Hf O Hf O O O Al O O O O O O Al Al Ho O O O Al Al Ho Al O O", "tags": "00101001100001000111111100000101000011100011011011010110011001000110111021122122111211212121211222121211122111121121221122221122221212211212122111111111111111111111", "positions_angstrom": [[4.132, 8.754, 6.087], [2.688, 8.373, 5.385], [9.458, 9.11, 13.406], [7.721, 10.191, 6.448], [8.728, 8.9, 11.978], [3.812, 10.216, 6.694], [1.936, 1.716, 6.205], [4.181, 3.014, 10.318], [6.187, 8.879, 11.198], [5.612, 3.394, 6.798], [0.353, 2.418, 8.295], [10.269, 0.332, 6.801], [8.254, 7.881, 8.622], [9.273, 2.673, 10.468], [8.756, 3.938, 8.057], [3.432, 5.638, 8.505], [9.342, 2.672, 8.888], [2.351, 1.556, 11.121], [3.241, 9.042, 12.734], [6.778, 3.046, 10.86], [3.301, 7.682, 11.932], [5.636, 5.231, 10.582], [8.448, 1.958, 12.72], [1.393, 6.02, 10.028], [0.407, 1.832, 6.756], [3.043, 1.366, 8.474], [9.001, 9.326, 8.605], [4.945, 4.82, 6.375], [0.233, 7.231, 5.706], [2.084, 6.693, 12.408], [9.237, 6.753, 6.145], [3.268, 7.788, 10.257], [8.638, 3.799, 6.43], [2.546, 6.866, 9.13], [3.883, 5.871, 6.95], [1.753, 7.31, 6.232], [1.216, 5.566, 11.614], [7.972, 2.02, 11.222], [4.702, 0.416, 10.296], [9.83, 2.774, 5.929], [2.514, 5.866, 6.055], [5.71, 3.415, 8.403], [9.508, 2.132, 15.21], [2.325, 2.585, 12.413], [7.04, 8.724, 6.229], [5.897, 4.639, 13.227], [3.698, 2.444, 13.267], [8.46, 1.379, 8.41], [5.594, 3.701, 9.998], [8.556, 10.092, 14.422], [4.424, 7.41, 6.975], [7.521, 8.022, 11.403], [5.634, 8.903, 5.424], [5.775, 5.756, 12.12], [0.664, 2.209, 14.914], [9.16, 6.843, 7.768], [8.917, 5.226, 5.717], [3.547, 1.541, 10.022], [7.989, 7.291, 10.059], [3.354, 1.25, 6.906], [6.888, 8.104, 7.75], [10.182, 5.62, 12.174], [7.098, 3.296, 6.133], [4.581, 2.198, 6.394], [8.854, 0.055, 7.56], [1.862, 4.082, 11.938], [7.389, 0.593, 10.688], [1.863, 7.658, 7.852], [7.296, 6.625, 12.345], [4.667, 6.864, 12.356], [5.963, 0.01, 11.24], [8.114, 7.74, 5.482], [9.09, 1.589, 23.561], [9.574, 4.197, 16.144], [7.911, 5.074, 19.924], [6.281, 1.587, 23.611], [9.091, 5.092, 23.558], [0.453, 9.552, 13.432], [1.351, 3.338, 21.799], [3.846, 8.588, 23.562], [0.003, 5.179, 19.523], [0.22, 3.098, 17.996], [1.448, 8.894, 18.136], [10.385, 10.336, 23.188], [1.454, 1.173, 15.889], [4.074, 3.239, 19.549], [3.841, 1.594, 23.557], [6.616, 8.606, 16.106], [7.718, 1.589, 22.088], [2.626, 1.59, 19.922], [3.882, 6.837, 21.602], [2.518, 7.075, 17.998], [9.097, 8.59, 23.562], [0.891, 3.725, 15.45], [3.745, 8.362, 15.762], [3.838, 5.092, 23.562], [6.28, 5.087, 23.612], [3.876, 3.345, 21.602], [6.652, 5.25, 17.942], [5.135, 6.838, 23.188], [6.596, 8.589, 18.245], [2.47, 5.09, 22.086], [9.255, 3.497, 19.428], [9.268, 6.711, 19.53], [3.936, 6.912, 19.542], [6.601, 3.339, 21.798], [10.388, 6.838, 23.183], [5.252, 4.872, 19.299], [10.372, 8.333, 19.233], [8.463, 1.626, 19.85], [2.905, 3.242, 17.892], [9.127, 3.337, 21.604], [1.719, 5.0, 17.754], [1.696, 1.608, 17.911], [7.718, 5.089, 22.088], [4.194, 10.411, 19.445], [9.13, 10.337, 21.604], [1.031, 5.089, 23.609], [10.466, 5.748, 16.917], [9.163, 10.249, 19.475], [1.031, 1.588, 23.615], [6.287, 8.59, 23.613], [6.604, 10.338, 21.796], [5.13, 3.339, 23.186], [5.307, 10.039, 17.721], [8.222, 9.834, 17.795], [6.606, 6.84, 21.801], [5.138, 10.337, 23.186], [1.354, 10.339, 21.8], [3.881, 10.335, 21.605], [2.999, 5.352, 16.318], [9.131, 6.84, 21.602], [5.16, 6.915, 17.765], [2.473, 8.59, 22.088], [2.467, 1.589, 22.088], [0.64, 8.833, 16.367], [2.735, 5.139, 19.824], [1.357, 6.84, 21.794], [7.917, 8.558, 19.993], [10.381, 3.337, 23.188], [0.391, 0.263, 18.678], [7.722, 8.589, 22.089], [1.038, 8.587, 23.611], [2.705, 8.612, 19.969], [6.591, 2.269, 14.662], [3.754, 6.851, 16.573], [4.395, 0.314, 15.057], [9.212, 7.588, 14.112], [2.823, 10.383, 17.901], [8.405, 4.839, 14.531], [5.225, 8.568, 19.78], [6.136, 4.73, 16.171], [5.018, 1.486, 13.922], [6.667, 4.084, 14.656], [8.906, 8.498, 16.153], [8.226, 3.877, 17.679], [1.134, 1.977, 13.398], [7.954, 6.898, 17.878], [8.918, 6.041, 13.263], [8.156, 1.351, 14.278], [2.29, 9.705, 14.545], [5.093, 9.531, 16.002], [5.828, 0.54, 12.729], [5.203, 1.645, 19.491]]}, "structure_after_r2SCAN": {"cell_angstrom": [10.5, 10.5, 29.0], "elements": "Si O Si O O O O O O Si O O Si O O O Si O O O Si O O O Si O O O O O Si O Si Si Si Si Si Si O O O O O Si Si O O O Si O O Si O Si Si O O Si O Si O O O O Si O O O O O Si O O Hf O O O O O O O O Hf Hf O Hf O O Hf O O O O O O O O O Hf Hf Hf Hf Hf Hf Hf O Hf O O O O O Hf Hf Hf Hf O O O Hf O O O Hf O O O Hf O O O O O Hf Hf O O O O Hf O Hf O O O Al O O O O O O Al Al Ho O O O Al Al Ho Al O O", "tags": "00101001100001000111111100000101000011100011011011010110011001000110111021122122111211212121211222121211122111121121221122221122221212211212122111111111111111111111", "positions_angstrom": [[4.132, 8.754, 6.087], [2.688, 8.373, 5.385], [9.242, 9.148, 13.401], [7.721, 10.191, 6.448], [8.534, 8.966, 11.964], [3.812, 10.216, 6.694], [1.936, 1.716, 6.205], [4.124, 3.047, 10.31], [6.051, 8.909, 11.136], [5.612, 3.394, 6.798], [0.353, 2.418, 8.295], [10.269, 0.332, 6.801], [8.254, 7.881, 8.622], [9.217, 2.671, 10.466], [8.756, 3.938, 8.057], [3.432, 5.638, 8.505], [9.342, 2.672, 8.888], [2.19, 1.654, 11.058], [3.065, 9.126, 12.693], [6.733, 3.174, 10.854], [3.17, 7.749, 11.918], [5.493, 5.308, 10.519], [8.303, 1.946, 12.677], [1.355, 6.046, 10.006], [0.407, 1.832, 6.756], [3.043, 1.366, 8.474], [9.001, 9.326, 8.605], [4.945, 4.82, 6.375], [0.233, 7.231, 5.706], [1.945, 6.771, 12.393], [9.237, 6.753, 6.145], [3.221, 7.817, 10.255], [8.638, 3.799, 6.43], [2.546, 6.866, 9.13], [3.883, 5.871, 6.95], [1.753, 7.31, 6.232], [1.095, 5.639, 11.585], [7.867, 2.066, 11.17], [4.53, 0.436, 10.387], [9.83, 2.774, 5.929], [2.514, 5.866, 6.055], [5.71, 3.415, 8.403], [9.247, 2.166, 15.118], [2.154, 2.655, 12.364], [7.04, 8.724, 6.229], [5.676, 4.661, 13.121], [3.532, 2.482, 13.197], [8.46, 1.379, 8.41], [5.523, 3.759, 9.972], [8.311, 10.095, 14.419], [4.424, 7.41, 6.975], [7.377, 8.052, 11.356], [5.634, 8.903, 5.424], [5.608, 5.819, 12.058], [0.402, 2.26, 14.839], [9.16, 6.843, 7.768], [8.917, 5.226, 5.717], [3.445, 1.594, 10.028], [7.937, 7.311, 10.058], [3.354, 1.25, 6.906], [6.888, 8.104, 7.75], [10.05, 5.698, 12.137], [7.098, 3.296, 6.133], [4.581, 2.198, 6.394], [8.854, 0.055, 7.56], [1.727, 4.162, 11.928], [7.207, 0.673, 10.63], [1.863, 7.658, 7.852], [7.136, 6.658, 12.298], [4.533, 6.942, 12.368], [5.836, 0.039, 11.248], [8.114, 7.74, 5.482], [8.628, 1.616, 23.466], [9.231, 4.177, 16.082], [7.459, 5.112, 19.825], [5.819, 1.614, 23.516], [8.629, 5.118, 23.464], [0.223, 9.624, 13.381], [0.889, 3.365, 21.704], [3.384, 8.615, 23.467], [-0.45, 5.2, 19.463], [-0.198, 3.106, 17.94], [1.004, 8.927, 18.046], [9.923, 10.363, 23.093], [1.142, 1.178, 15.802], [3.647, 3.249, 19.459], [3.379, 1.621, 23.462], [6.235, 8.618, 16.025], [7.256, 1.616, 21.993], [2.179, 1.613, 19.832], [3.42, 6.864, 21.507], [2.116, 7.122, 17.883], [8.635, 8.617, 23.466], [0.609, 3.749, 15.469], [3.378, 8.417, 15.673], [3.376, 5.119, 23.468], [5.818, 5.114, 23.517], [3.414, 3.372, 21.507], [6.25, 5.276, 17.816], [4.673, 6.865, 23.093], [6.182, 8.617, 18.158], [2.008, 5.116, 21.991], [8.817, 3.524, 19.332], [8.836, 6.734, 19.449], [3.492, 6.955, 19.446], [6.139, 3.366, 21.703], [9.926, 6.865, 23.088], [4.84, 4.828, 19.144], [9.933, 8.356, 19.153], [8.021, 1.651, 19.759], [2.503, 3.242, 17.801], [8.665, 3.364, 21.509], [1.358, 5.012, 17.612], [1.279, 1.624, 17.82], [7.256, 5.116, 21.992], [3.758, 10.424, 19.357], [8.668, 10.364, 21.509], [0.569, 5.116, 23.514], [10.086, 5.758, 16.831], [8.734, 10.28, 19.373], [0.569, 1.614, 23.52], [5.825, 8.617, 23.518], [6.142, 10.364, 21.701], [4.668, 3.366, 23.091], [4.903, 10.067, 17.64], [7.824, 9.845, 17.7], [6.144, 6.867, 21.706], [4.676, 10.364, 23.091], [0.892, 10.366, 21.704], [3.419, 10.362, 21.51], [2.676, 5.384, 16.235], [8.669, 6.867, 21.506], [4.76, 6.944, 17.692], [2.011, 8.617, 21.993], [2.005, 1.616, 21.994], [0.204, 8.862, 16.3], [2.314, 5.172, 19.722], [0.895, 6.867, 21.699], [7.468, 8.588, 19.902], [9.919, 3.364, 23.093], [-0.036, 0.29, 18.59], [7.261, 8.616, 21.994], [0.576, 8.614, 23.516], [2.256, 8.631, 19.884], [6.367, 2.311, 14.604], [3.368, 6.911, 16.489], [4.108, 0.369, 14.975], [8.993, 7.617, 14.076], [2.404, 10.392, 17.816], [8.159, 4.873, 14.441], [4.789, 8.587, 19.701], [5.819, 4.8, 16.021], [4.814, 1.504, 13.859], [6.419, 4.12, 14.549], [8.51, 8.461, 16.096], [7.834, 3.912, 17.58], [0.946, 2.07, 13.344], [7.554, 6.929, 17.774], [8.745, 6.076, 13.198], [7.893, 1.348, 14.203], [2.045, 9.786, 14.446], [4.747, 9.565, 15.91], [5.749, 0.524, 12.769], [4.764, 1.647, 19.445]]}, "notes_on_the_results": {"known_limit": "Where our DFT code holds a lanthanide's 4f shell in the core, it uses pslibrary's PAW files with an added f projector. That projector was set by agreement with VASP, so a repeat in VASP isn't wholly independent. "}, "run_times": ["melt and quench of 2 cells with the learned potential PET-MAD, 64 runs (164 atoms): 3,241 to 6,886 s each on 4 vCPUs (AMD EPYC, Intel Xeon).", "r²SCAN relaxation in our DFT code, 128 runs (164 atoms): 120 to 968 s each on 16 vCPUs (AMD EPYC, Intel Xeon).", "HSE06 single point in our DFT code, 4 runs (164 atoms): 566 to 756 s each on 16 vCPUs (AMD EPYC, Intel Xeon)."]}